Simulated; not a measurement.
{"formula": "AgIn2", "space_group": "I4_1/amd", "property": "orbital make-up of the electronic states", "method": {"name": "r²SCAN, with Löwdin's projections of the states", "program": "our DFT code", "known_error": "In our tests on 61 crystals, our DFT code and VASP agreed within 0.05 eV on a centre and 1 point on a share nine times in ten, but another choice of orbitals often changes a share by 10 to 60% of itself, and typically moves a centre by 0.1 eV, or by 0.3 for an early metal's d and 0.7 for a metal's p."}, "notes": ["Our DFT code projects the states on free atoms' orbitals, made orthogonal by Löwdin's method, and our own script averages over energy, so counts and shares are approximate.", "A shell's centre is the mean energy of the middle 80% of its filled states, over all its element's atoms, and its marks are the means around their 10% and 90% points. Its count includes its share of the bonds, so a formally empty shell has one too.", "Energies are from the Fermi level, and states are counted down to −12 eV, or −17 for In 5s and In 5p. A shell may have gaps between its marks, so its centre is a mean and needn't be a level. Weight in a distant band can pull a mark far out, and the centre too.", "Densities of states are of both spins, and are converged to about 5%, except beside narrow peaks and in dips. Those at the Fermi level are averaged over about 0.1 eV, so beside a steep edge they take in its tail.", "The rest of the states lies in shells that aren't named, such as most elements' outer s, or in no orbital, as between the atoms. Most metals' empty p shells aren't projected on, so their neighbours' counts and shares take in part of that weight.", "These states are calculated without spin–orbit coupling, which would split In 5p."], "caution": "The crystal's structure or ground state is in some doubt; see the notes after the results.", "structure": {"origin_choice": 2, "cell": {"a": 3.192, "c": 26.499}, "sites": [["Ag", "4a", 0, 0.75, 0.125], ["In", "8e", 0, 0.25, 0.3007]], "relaxed_in": "r²SCAN", "starting_structure": "a calculated one from the Alexandria database"}, "values": {"filled_shells": {"Ag 4d": {"electrons_per_atom": 9.8, "centre_eV": -5.24, "lower_mark_eV": -6.2, "upper_mark_eV": -4.3}, "In 5s": {"electrons_per_atom": 1.2, "centre_eV": -5.24, "lower_mark_eV": -8.5, "upper_mark_eV": -1.0}, "In 5p": {"electrons_per_atom": 2.0, "centre_eV": -3.42, "lower_mark_eV": -7.5, "upper_mark_eV": -0.5}}, "states_at_the_fermi_level_per_eV_per_atom": 0.37, "mean_states_per_eV_per_atom_in_ranges_from_the_fermi_level": {"−1.5 to 0 eV": 0.38, "−0.3 to 0 eV": 0.41, "0 to 0.3 eV": 0.32, "0 to 1.5 eV": 0.33}, "shares_at_the_fermi_level_percent": {"In 5p": 65, "In 5s": 20, "Ag 4d": 5, "the rest": 9}, "states_at_the_fermi_level_per_eV_per_atom_of_its_element": {"Ag 4d": 0.052, "In 5s": 0.11, "In 5p": 0.36}}, "ground_state": {"method": "r²SCAN", "program": "our DFT code", "energy_above_hull_meV_per_atom": 43, "magnetic_order": "none"}, "repeats": [{"of": "the analysis of the shells", "report": ["Our own script projected VASP's r²SCAN states of our DFT code's structure on free atoms' orbitals, made orthogonal by Löwdin's method, so counts and shares are approximate.", "Filled states per atom, of the shells that this analysis covers, with their centre, and in brackets their mean energies around the 10% and the 90% mark: Ag 4d, 9.8 electrons at −5.24 eV (−6.19 to −4.28); In 5s, 1.2 electrons at −5.23 eV (−8.58 to −1.02); In 5p, 2.1 electrons at −3.48 eV (−7.61 to −0.54).", "Energies are from the Fermi level, and states are counted down to −12 eV, or −17 for In 5s and In 5p. A shell may have gaps between its marks, and a little weight in a distant band can pull either one far out."]}, {"of": "the analysis of the Fermi level", "report": ["Our own script projected VASP's r²SCAN states of our DFT code's structure on free atoms' orbitals, made orthogonal by Löwdin's method, so counts and shares are approximate.", "States at the Fermi level, per eV and per atom of each element: Ag 4d 0.051, In 5s 0.110 and In 5p 0.352. So the states there are 5% Ag 4d, 20% In 5s, 65% In 5p and 10% in other orbitals.", "All the states, of both spins, per eV and atom: 0.360 at the Fermi level. Below it they average 0.409 over 0.3 eV and 0.379 over 1.5 eV, and above it 0.325 and 0.332.", "Within 1.5 eV of the Fermi level, and averaged over about 0.1 eV, that density is highest (0.41) at −0.15 eV. It is lowest (0.29) at +0.55 eV."]}], "notes_on_the_results": {"notes": ["Within 1.5 eV of the Fermi level the density of states, per eV and atom and averaged over about 0.1 eV, is highest (0.41) at −0.15 eV. Within 1.5 eV of the Fermi level it is lowest (0.29) at +0.55 eV.", "The remaining notes are on the crystal's structure and ground state.", "The crystal lies 43 meV per atom above another structure of this formula, one built by analogy with a form of AuIn₂, in space group Fm-3m.", "Another structure of this formula, a measured one (COD 1509415) in space group I4/mcm, lies 24 meV per atom below the crystal."]}, "run_times": {"this_property": ["Our DFT code, r²SCAN single point with density of states (6 atoms, 11×11×11 k-mesh, 21×21×21 k-mesh for the density of states): 28 s on 16 vCPUs (Intel Xeon)."]}}